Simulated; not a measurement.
{"formula": "Sc12PdIn3", "space_group": "P4/mmm", "property": "plasma frequency and Fermi velocity", "method": {"name": "r²SCAN", "program": "The DFT code and BoltzTraP2 26.3.1", "known_error": "In our tests on 28 metals, its plasma frequencies missed the measured ones by 13% in the median and were mostly too high, most of all in the magnets Fe and FeSn, at 1.7 and 2.6 times the measured."}, "notes": ["BoltzTraP2 interpolated the bands from 1012 irreducible k-points. The sums over the Fermi surface are at 300 K, without spin–orbit coupling. The plasma frequency is Drude's, unscreened. All electrons are taken to have one mean free path λ, which isn't calculated. Correlations that make electrons heavier are left out.", "These are the figures of the magnetic order that is given, and can change much with that order.", "The remaining notes are on the crystal's structure and ground state.", "r²SCAN can give a metal moments that are too large, or that the real one lacks, and can choose the wrong order."], "caution": "The crystal's structure or ground state is in some doubt; see the notes after the results.", "structure": {"cell": {"a": 4.535, "c": 17.512}, "sites": [["Sc", "1a", 0, 0, 0], ["Sc", "1b", 0, 0, 0.5], ["Sc", "2g", 0, 0, 0.2409], ["Sc", "4i", 0, 0.5, 0.1117], ["Sc", "4i", 0, 0.5, 0.3711], ["Pd", "1c", 0.5, 0.5, 0], ["In", "1d", 0.5, 0.5, 0.5], ["In", "2h", 0.5, 0.5, 0.2422]], "relaxed_in": "r²SCAN", "starting_structure": "a calculated one from the Alexandria database"}, "values": {"plasma_frequency_eV": 1.88, "rms_fermi_velocity_1e5_m_per_s": 1.95, "resistivity_times_mean_free_path_1e-16_ohm_m2": 30.4, "lowest_plasma_frequency_eV": 1.75, "highest_plasma_frequency_eV": 2.11, "resistivity_times_mean_free_path_along_best_axis_1e-16_ohm_m2": 26.8, "resistivity_times_mean_free_path_along_worst_axis_1e-16_ohm_m2": 32.6, "spin_polarisation_of_current_percent": 1}, "ground_state": {"method": "r²SCAN", "program": "dft", "energy_above_hull_meV_per_atom": 73, "magnetic_order": "ferromagnetic", "kind_of_order_is_decided_in_this_method": false}, "notes_on_the_results": {"notes": ["The plasma frequency is 1.75 eV in the ab plane and 2.11 along c, with a root mean square of 1.88.", "The resistivity times λ is 32.6 × 10⁻¹⁶ Ω m² in the ab plane and 26.8 along c, with a harmonic mean of 30.4.", "The mean plasma frequency is 1.34 eV for the majority spin and 1.32 eV for the minority spin, which add in squares. In these sums the two spins have 0.59 and 0.20 states per eV and atom, with root-mean-square velocities of 1.61 and 2.72 × 10⁵ m/s. With one relaxation time, the current's spin polarisation is 1%, in favour of the majority spin.", "The remaining notes are on the crystal's structure and ground state.", "The magnetic order is undecided, since the lowest states are too close to rank with confidence."]}, "run_times": {"this_property": ["r²SCAN single point with band energies, 10 runs (16 atoms, 256 k-points, spin-polarised): from 39 s (bands at 33 k-points) to 2.4 min (bands at 168 k-points) on 16 vCPUs, summing to 11 min.", "BoltzTraP2, band interpolation and Boltzmann transport, 5 runs (16 atoms, 26 bands): from 4 s (33 irreducible k-points) to 13 s (1,012 irreducible k-points) on 4 vCPUs (Intel Xeon), summing to 31 s.", "Together these used 2.9 vCPU-hours."]}}